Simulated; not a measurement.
{"formula": "ZnTe", "space_group": "F-43m", "property": "relaxed structure and ground state", "method": {"name": "vdW-DF2", "program": "VASP 6.6.1", "in_general": "The crystal is relaxed with density functional theory in VASP, a plane-wave PAW code, using vdW-DF2, a nonlocal van der Waals functional, with spin. DFT starts from a learned potential's guess (PET-MAD or PET-OMat) where that lies near the starting structure, and from the starting structure too where the guess goes far. A few collinear magnetic orders are tried wherever a moment survives, and the relaxation keeps the starting symmetry unless such an order lowers it. All this is at 0 K, for perfectly ordered crystals, without zero-point energy, spin–orbit coupling or a Hubbard U. VASP gives the energies, forces and stresses, and our own optimiser moves the atoms and the cell, with the stress corrected for the finite cutoff.", "caveats": ["Spin–orbit coupling, which is left out, may narrow or close this gap. In our tests on 257 tellurides, pooled over methods from PBE and r²SCAN to hybrids and G₀W₀, it took 0.2 eV off the gap in the median, and up to 0.6."]}, "structure": {"cell": {"a": 6.364}, "sites": [["Zn", "4a", 0, 0, 0], ["Te", "4c", 0.25, 0.25, 0.25]], "relaxed_in": "vdW-DF2", "starting_structure": "a measured one from the Crystallography Open Database", "before_relaxation": {"space_group": "F-43m", "cell": {"a": 6.079}, "sites": [["Zn", "4a", 0, 0, 0], ["Te", "4c", 0.25, 0.25, 0.25]]}}, "values": {"volume_Å3_per_atom": 32.21, "density_g_per_cm3": 4.97, "formation_energy_eV_per_atom": -0.515, "band_gap_eV": 0.41, "least_direct_gap_eV": 0.41, "magnetic_order": "none"}, "measured": ["Measured at an unlisted temperature: a = 6.089 Å (Juza et al., Zeitschrift für anorganische und allgemeine Chemie 285, 61, 1956; COD 1540181). The relaxed volume is 14.2% larger.", "The calculation began from the structure of COD 1523214 (Baudour et al., Journal of Physics and Chemistry of Solids, 1989, doi:10.1016/0022-3697(89)90493-9)."], "notes_on_the_results": {"notes": ["Relaxed ZnTe: space group F-43m, 2 atoms in the primitive cell, 32.21 Å³ per atom, 4.97 g/cm³", "Neighbours: Zn has 4 Te at 2.76 Å [ZnTe₄ tetrahedron]. Te has 4 Zn at 2.76 Å.", "Formation energy: −0.515 eV per atom, from hcp Zn (space group P6_3/mmc) and trigonal Te (space group P3_121).", "Magnetism: no moments survive from a start with parallel spins.", "Band gap (vdW-DF2): 0.41 eV, direct, at Γ. Spin–orbit coupling, which is left out, may narrow or close this gap. In our tests on 257 tellurides, pooled over methods from PBE and r²SCAN to hybrids and G₀W₀, it took 0.2 eV off the gap in the median, and up to 0.6."]}, "run_times": {"this_calculation": ["VASP, vdW-DF2 single point, 3 runs (2 atoms): from 8 s (4×4×4 k-mesh, spin-polarised, light settings) to 59 s (7×7×7 k-mesh) on 16 vCPUs (AMD EPYC), summing to 80 s.", "The learned potential PET-OMat, finite-difference Hessian to precondition DFT's relaxation (2 atoms): 7 s on 4 vCPUs (AMD EPYC).", "VASP, vdW-DF2 relaxation (2 atoms, 6×6×6 k-mesh, 3 steps): 24 s on 16 vCPUs (AMD EPYC).", "VASP, vdW-DF2 single point with band energies (2 atoms, 7×7×7 k-mesh, bands at 74 k-points): 16 s on 16 vCPUs (AMD EPYC).", "Together these used 32 vCPU-minutes."]}}